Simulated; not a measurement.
{"formula": "Fe2Pd5Pt5", "space_group": "C2/m", "property": "relaxed structure and formation energy", "method": {"name": "r²SCAN", "program": "dft", "known_error": "On magnetic metals in our tests, it missed measured formation enthalpies by 0.08 eV per atom and volumes by 2% on average. Its competing phases and elements may have used any of our builds. Put on one zero, their energies agreed within 0.13 meV per atom in nine of ten, but about one magnetic run in fifty ended in another state."}, "notes": ["A learned potential took the relaxation's first steps, and DFT finished it. No distortion of lower symmetry was looked for, except any that an order of spins or orbitals brings, so the crystal may be unstable against one.", "The values with spin–orbit coupling rest on a further run, with no atom moved and the spins started along c. All the others leave it out.", "The hull is built from a list of measured and predicted phases of these elements, in the same method. Most of those were relaxed by a learned potential and then loosely by DFT, which in a few left the potential's cell as it was.", "In our tests the cohesive energies of 22 transition metals missed by 0.4 eV per atom on average, and a compound carries its elements' errors in proportion.", "The states at the Fermi level are averaged over about 0.1 eV.", "A label such as Pd1 counts that element's sites, in the structure's order.", "The formation energy is relative to ferromagnetic bcc Fe, fcc Pd (ferromagnetic in r²SCAN, unlike the real metal; the moments lower that metal by about 10 meV per Pd atom) and fcc Pt.", "Our list of phases has no other structure of this formula, so none was compared.", "r²SCAN puts the magnetic metals Cr, Fe and Co too low in energy beside many of their compounds, so one that has been made can seem unstable, most of all where that element is among its competing phases. In our tests, the formation energies of CoSb, Co₂P, Zr₂Co, HfCo₂, FeGe, FeSi and Cr₃Si lay about 0.1 to 0.2 eV per atom above measured ones, but those of Pt's alloys with Cr or Fe (CrPt₃, FePt, FePt₃ and Fe₃Pt) lay about as far below.", "r²SCAN can give a metal moments that are too large, or that the real one lacks, and can choose the wrong order."], "values": {"formation_energy_eV_per_atom": -0.191, "energy_above_hull_meV_per_atom": 6, "cohesive_energy_eV_per_atom": 5.04, "band_gap_eV": 0.0, "states_at_fermi_level_per_eV_per_atom": 0.7, "unenhanced_sommerfeld_coefficient_mJ_per_K2_per_mol_of_atoms": 1.65, "density_g_per_cm3": 15.22, "volume_Å3_per_atom": 14.72, "magnetic_order": "ferromagnetic", "kind_of_order_is_decided_in_this_method": true, "net_moment_μB_per_formula_unit": 10.33, "formation_energy_with_spin_orbit_eV_per_atom": -0.182, "band_gap_with_spin_orbit_eV": 0.0, "states_at_fermi_level_with_spin_orbit_per_eV_per_atom": 0.76, "dimensions_of_bonding": 3, "is_polar": false, "nearest_neighbours_Å": {"Fe–Pt": 2.69, "Fe–Pd": 2.71, "Pd–Pt": 2.71, "Pt–Pt": 2.71}, "neighbours": {"Fe": "7 Pt (2 at 2.69, 3 at 2.73 and 2 at 2.78 Å) and 5 Pd (2 at 2.71, 1 at 2.73 and 2 at 2.76 Å) [cuboctahedron]", "Pd1": "2 Fe at 2.73 Å, 8 Pt (4 at 2.75 and 4 at 2.76 Å) and 2 Pd at 2.81 Å [cuboctahedron]", "Pd2": "5 Pt (2 at 2.72, 2 at 2.75 and 1 at 2.82 Å), 5 Pd (2 at 2.74, 2 at 2.78 and 1 at 2.80 Å) and 2 Fe at 2.76 Å [cuboctahedron]", "Pd3": "6 Pt at 2.71 to 2.82 Å, 2 Fe at 2.71 Å and 4 Pd (2 at 2.74, 1 at 2.80 and 1 at 2.81 Å) [cuboctahedron]", "Pt1": "2 Pt at 2.71 Å, 6 Pd (2 at 2.71 and 4 at 2.72 Å) and 4 Fe at 2.78 Å [cuboctahedron]", "Pt2": "4 Pt (2 at 2.72, 1 at 2.74 and 1 at 2.81 Å), 3 Fe at 2.73 Å and 5 Pd (1 at 2.73, 2 at 2.75 and 2 at 2.77 Å) [cuboctahedron]", "Pt3": "2 Fe at 2.69 Å, 3 Pt (1 at 2.71, 1 at 2.74 and 1 at 2.81 Å) and 7 Pd (2 at 2.75, 2 at 2.76 and 3 at 2.82 Å) [cuboctahedron]"}, "shortest_distances_of_other_pairs_Å": {"Fe–Fe": 3.87}, "lowest_mixture_of_other_formulas": [{"formula": "FePd6Pt2", "space_group": "P4_2/mnm", "share_of_atoms": 0.525, "formation_energy_eV_per_atom": -0.135, "structure_is_by_analogy": true}, {"formula": "FePt3", "space_group": "Pm-3m", "share_of_atoms": 0.4, "formation_energy_eV_per_atom": -0.297, "structure_is_from": "the Materials Project"}, {"formula": "FePd8", "space_group": "I4/mmm", "share_of_atoms": 0.075, "formation_energy_eV_per_atom": -0.104, "structure_is_from": "OQMD"}], "energy_above_that_mixture_meV_per_atom": 6}, "structure": {"cell": {"a": 11.648, "b": 3.869, "c": 8.742, "beta": 116.27}, "sites": [["Fe", "4i", 0.0843, 0, 0.7544], ["Pd", "2a", 0, 0, 0], ["Pd", "4i", 0.1639, 0, 0.4998], ["Pd", "4i", 0.2555, 0, 0.253], ["Pt", "2d", 0, 0.5, 0.5], ["Pt", "4i", 0.3318, 0, 0.999], ["Pt", "4i", 0.4219, 0, 0.7491]], "relaxed_in": "r²SCAN", "before_relaxation": {"source": "a calculated one from the Alexandria database", "space_group": "C2/m", "cell": {"a": 11.739, "b": 3.906, "c": 8.785, "beta": 116.29}, "sites": [["Fe", "4i", 0.0846, 0, 0.7544], ["Pd", "2a", 0, 0, 0], ["Pd", "4i", 0.1634, 0, 0.4992], ["Pd", "4i", 0.2553, 0, 0.2526], ["Pt", "2d", 0, 0.5, 0.5], ["Pt", "4i", 0.3321, 0, 0.9997], ["Pt", "4i", 0.4221, 0, 0.7493]]}}, "run_times": {"relaxation_and_ground_state": ["The learned potential PET-OMat, first guess at the structure, which DFT may not use (12 atoms): 9 s on 4 vCPUs (AMD EPYC).", "r²SCAN single point, 2 runs (12 atoms): 22 s (54 k-points, spin-polarised) and 26 s (240 k-points, light settings) on 4 vCPUs (AMD EPYC).", "r²SCAN single point, 18 runs (spin-polarised): from 12 s (12 atoms, 240 k-points, light settings) to 77 s (24 atoms, 324 k-points) on 16 vCPUs (AMD EPYC), summing to 9.6 min.", "r²SCAN relaxation, 2 runs (spin-polarised): 26 s (12 atoms, 240 k-points, 5 steps) and 46 s (24 atoms, 120 k-points, 4 steps) on 16 vCPUs (AMD EPYC).", "r²SCAN single point with band energies (12 atoms, 525 k-points, bands at 314 k-points, spin-polarised): 62 s on 16 vCPUs (AMD EPYC).", "r²SCAN single point with density of states (12 atoms, 108 k-points, 864-point k-mesh for the density of states, spin-polarised): 29 s on 16 vCPUs (AMD EPYC).", "r²SCAN+SOC single point with density of states (12 atoms, 108 k-points, 864-point k-mesh for the density of states): 82 s on 16 vCPUs (AMD EPYC).", "Together these used 3.7 vCPU-hours."]}}